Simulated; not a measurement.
{"formula": "MgHgCd2S4", "space_group": "I-42m", "property": "point defect", "of": {"defect": "Mg vacancy"}, "method": {"name": "HSE06 supercell at one k-point, with the atoms held where r²SCAN+rVV10 left them after a search in PBEsol, and corrected for its size", "program": "VASP 6.6.1, with our DFT code for the band gap and the permittivities, and pydefect 0.10.1 for the correction", "known_error": "This sort of defect wasn't checked systematically, but donors' levels deeper than 0.1 eV were 0.3 eV from measured ones on average, and anion vacancies' 0.5 eV."}, "notes": ["Charges from +4 to −2 were calculated, in a supercell of 48 atoms whose images lie 10.9 Å apart. There, at one mean-value k-point, away from Γ, VASP relaxed 40 defect structures with PBEsol, and then, with r²SCAN+rVV10, the best at each charge that the defect held. A relaxation stops, often at its first step in the second functional, once it is predicted to gain under 4 meV more in the first or 8 meV in the second, and that gain is counted. One that runs out of steps may have up to 50 meV left. The size correction (after Kumagai and Oba) uses a static permittivity of 9.7 to 10.7 by axis.", "Only the nearest neighbours are listed, so longer bonds may be left out.", "The remaining notes are on the crystal's structure and ground state.", "The gap in r²SCAN+rVV10 is typically 20 to 30% too narrow, by our tests."], "caution": "Some of these results are doubtful; see the notes after them.", "values": {"host_band_gap_eV": 2.21, "stable_charges": [4, 2, 0, -2], "transition_levels": [{"charges": "+4/+2", "above_valence_band_eV": 0.27, "below_conduction_band_eV": 1.94}, {"charges": "+2/0", "above_valence_band_eV": 0.88, "below_conduction_band_eV": 1.34}, {"charges": "0/-2", "above_valence_band_eV": 1.37, "below_conduction_band_eV": 0.85}]}, "structure": {"cell": {"a": 5.8, "c": 11.644}, "sites": [["Mg", "2a", 0, 0, 0], ["Hg", "2b", 0, 0, 0.5], ["Cd", "4d", 0, 0.5, 0.25], ["S", "8i", 0.2409, 0.2409, 0.1227]], "relaxed_in": "r²SCAN+rVV10", "starting_structure": "a calculated one from the Alexandria database"}, "ground_state": {"method": "r²SCAN+rVV10", "program": "our DFT code", "energy_above_hull_meV_per_atom": 29, "magnetic_order": "none"}, "notes_on_the_results": {"notes": ["VASP then ran HSE06 on eight of the defect's structures and on the perfect cell, with the atoms held. Those are the states that were stable in r²SCAN or might become so, and the hybrid hasn't tested any other charge. The valence-band top is the perfect cell's highest level, moved by r²SCAN's step from its k-point to the true top, and the gap of 2.2 eV is HSE06's by our DFT code. These values leave out spin–orbit coupling, which hardly changes the ground state's gap.", "As the Fermi level rises through the gap, the defect's charge goes from +4 to +2, then 0, then −2. (+4/+2) lies 0.27 eV above the valence-band top and 1.94 eV below the conduction-band bottom. It takes more than one electron at once (negative U), and there the charge +3 lies 0.17 eV higher. (+2/0) lies 0.88 eV above the valence-band top and 1.34 eV below the conduction-band bottom. It takes more than one electron at once (negative U), and there the charge +1 lies 0.40 eV higher. (0/−2) lies 1.37 eV above the valence-band top and 0.85 eV below the conduction-band bottom. It takes more than one electron at once (negative U), and there the charge −1 lies 0.52 eV higher.", "Counting from the valence-band top, the study from r²SCAN+rVV10's energies, in the same gap, has (+4/+2) at 0.10 eV; (+2/0) at 0.73 eV; (0/−2) at 1.21 eV.", "At a charge of −2, its 4 nearest S (at first 2.44 Å away) move about 0.15 Å inwards. At a charge of 0, one S atom nearby moves 1.0 Å towards the site, and then has 1 S at 2.10 Å and 1 Cd at 2.55 Å, while one other S atom moves 0.9 Å. At a charge of +2, its 4 nearest S (at first 2.44 Å away) move about 0.55 Å inwards, and 4 atoms have between them formed 2 S–S bonds of 2.10 Å. At a charge of +4, one S atom nearby moves 2.1 Å, into the empty site, and then has 2 S at 1.99 to 2.11 Å, while one other S atom moves 1.9 Å towards the site, and 4 atoms have between them formed 3 S–S bonds of 1.99 to 2.11 Å.", "At a charge of 0 or above, the vacancy's holes can bond the anions around it in many ways. So further starting structures brought those anions together, or moved one towards the empty site. The most promising new structures, if any, were also relaxed in r²SCAN+rVV10, and count where it finds them clearly lower. A still lower one isn't ruled out. That near the valence-band top, and at so high a charge, (+4/+2) may not lie in the gap at all, given the error of the correction for the cell's size."]}, "run_times": {"this_property": ["Our DFT code, r²SCAN single point, 2 runs (8 atoms): 6 s (75 k-points) and 14 s (200 k-points) on 4 vCPUs (Intel Xeon 6975P-C).", "Our DFT code, r²SCAN single point with band energies, 3 runs (8 atoms): from 8 s (75 k-points, bands at 3 k-points) to 12 s (75 k-points, bands at 49 k-points) on 4 vCPUs, summing to 30 s.", "Our DFT code, HSE06 single point (8 atoms, 75 k-points): 26 s on 16 vCPUs (AMD EPYC).", "Our DFT code, r²SCAN DFPT Γ-point phonons, permittivity and Born charges with their ground state (8 atoms, 75 k-points, further k-points of its own for the field's response): 33 s on 16 vCPUs (AMD EPYC).", "pydefect, finite-size charge corrections, 51 runs: 2 to 6 s each on 4 vCPUs (AMD EPYC), summing to 2.5 min.", "Its runs, timed or not, include those on the perfect crystal, and the semilocal search for the defect's structures."]}}